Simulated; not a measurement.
{"formula": "MnFeCoGe", "space_group": "F-43m", "property": "relaxed structure and formation energy", "method": {"name": "r²SCAN", "program": "dft", "known_error": "On magnetic metals in our tests, it missed measured formation enthalpies by 0.08 eV per atom and volumes by 2% on average. Its competing phases and elements may have used any of our builds. Put on one zero, their energies agreed within 0.13 meV per atom in nine of ten, but about one magnetic run in fifty ended in another state."}, "notes": ["A learned potential took the relaxation's first steps, and DFT finished it. No distortion of lower symmetry was looked for, except any that an order of spins or orbitals brings, so the crystal may be unstable against one.", "The hull is built from a list of measured and predicted phases of these elements, in the same method. Most of those were relaxed by a learned potential and then loosely by DFT, which in a few left the potential's cell as it was.", "In our tests the cohesive energies of 22 transition metals missed by 0.4 eV per atom on average, and a compound carries its elements' errors in proportion.", "The states at the Fermi level are averaged over about 0.1 eV.", "r²SCAN puts the magnetic metals Cr, Fe and Co too low in energy beside many of their compounds, so one that has been made can seem unstable, most of all where that element is among its competing phases. In our tests, the formation energies of CoSb, Co₂P, Zr₂Co, HfCo₂, FeGe, FeSi and Cr₃Si lay about 0.1 to 0.2 eV per atom above measured ones, but those of Pt's alloys with Cr or Fe (CrPt₃, FePt, FePt₃ and Fe₃Pt) lay about as far below.", "r²SCAN can give a metal moments that are too large, or that the real one lacks, and can choose the wrong order."], "values": {"formation_energy_eV_per_atom": -0.048, "energy_above_hull_meV_per_atom": 158, "cohesive_energy_eV_per_atom": 4.17, "band_gap_eV": 0.0, "states_at_fermi_level_per_eV_per_atom": 0.86, "unenhanced_sommerfeld_coefficient_mJ_per_K2_per_mol_of_atoms": 2.02, "density_g_per_cm3": 8.3, "volume_Å3_per_atom": 12.13, "magnetic_order": "ferromagnetic", "kind_of_order_is_decided_in_this_method": true, "net_moment_μB_per_formula_unit": 7.12, "dimensions_of_bonding": 3, "is_polar": false, "nearest_neighbours_Å": {"Fe–Co": 2.51, "Mn–Fe": 2.51, "Mn–Ge": 2.51}, "neighbours": {"Mn": "4 Fe at 2.51 Å, 4 Ge at 2.51 Å and 6 Co at 2.89 Å", "Fe": "4 Mn at 2.51 Å, 4 Co at 2.51 Å and 6 Ge at 2.89 Å", "Co": "4 Fe at 2.51 Å, 4 Ge at 2.51 Å and 6 Mn at 2.89 Å", "Ge": "4 Mn at 2.51 Å, 4 Co at 2.51 Å and 6 Fe at 2.89 Å"}, "lowest_mixture_of_other_formulas": [{"formula": "MnFeGe", "space_group": "Pnma", "share_of_atoms": 0.481, "formation_energy_eV_per_atom": -0.157, "structure_is_by_analogy": true}, {"formula": "Mn4FeCo10Ge5", "space_group": "R-3m", "share_of_atoms": 0.33, "formation_energy_eV_per_atom": -0.266, "structure_is_by_analogy": true}, {"formula": "MnFe5Co6", "space_group": "Immm", "share_of_atoms": 0.17, "formation_energy_eV_per_atom": -0.233, "structure_is_from": "Alexandria"}, {"formula": "Mn4FeGe3", "space_group": "P-31m", "share_of_atoms": 0.019, "formation_energy_eV_per_atom": -0.181, "structure_is_from": "the Materials Project"}], "energy_above_that_mixture_meV_per_atom": 158}, "measured": ["Measured: band gap 0 eV (metallic, no gap).", "Measured: saturation moment per atom 1.05 μB (polycrystal, 3 K, vibrating sample magnetometry).", "Measured: saturation moment per atom 1.02 μB (polycrystal, 5 K, saturation magnetisation).", "Measured: saturation moment per atom 1.052 μB (5 K, SQUID magnetometry)."], "structure": {"cell": {"a": 5.789}, "sites": [["Mn", "4a", 0, 0, 0], ["Fe", "4c", 0.25, 0.25, 0.25], ["Co", "4b", 0.5, 0.5, 0.5], ["Ge", "4d", 0.75, 0.75, 0.75]], "relaxed_in": "r²SCAN", "before_relaxation": {"source": "a calculated one from the Open Quantum Materials Database", "space_group": "F-43m", "cell": {"a": 5.726}, "sites": [["Mn", "4a", 0, 0, 0], ["Fe", "4c", 0.25, 0.25, 0.25], ["Co", "4b", 0.5, 0.5, 0.5], ["Ge", "4d", 0.75, 0.75, 0.75]]}}, "notes_on_the_results": {"notes": ["The formation energy is relative to antiferromagnetic δ-Mn (lower in r²SCAN than its usual form), ferromagnetic bcc Fe, ferromagnetic fcc Co (lower in r²SCAN than its usual form) and diamond Ge.", "Another structure of this formula, one from the Materials Project in space group F-43m too but with its atoms arranged differently, lies 30 meV per atom below the crystal. That structure has a formation energy of −0.078 eV per atom and 11.4 Å³ per atom, and is listed with 4 atoms in its primitive cell. On its own mesh of k-points, that structure's gap is zero in r²SCAN."]}, "run_times": {"relaxation_and_ground_state": ["The learned potential PET-OMat, first guess at the structure, which DFT may not use (4 atoms): 10 s on 4 vCPUs (AMD EPYC).", "r²SCAN single point, 12 runs (spin-polarised): from 9 s (4 atoms, 6×6×6 k-mesh) to 39 s (8 atoms, 432 k-points, light settings) on 4 vCPUs (Intel Xeon), summing to 4.0 min.", "r²SCAN single point, 2 runs (8 atoms, 2,048 k-points, spin-polarised): 15 to 34 s each on 16 vCPUs.", "r²SCAN relaxation (4 atoms, 9×9×9 k-mesh, spin-polarised, 4 steps): 20 s on 4 vCPUs (Intel Xeon).", "r²SCAN relaxation, 5 runs (spin-polarised): from 14 s to 49 s (both of those: 8 atoms, 500 k-points, 6 steps) on 16 vCPUs (Intel Xeon), summing to 2.3 min.", "r²SCAN single point with band energies (4 atoms, 16×16×16 k-mesh, bands at 145 k-points, spin-polarised): 42 s on 4 vCPUs (Intel Xeon).", "Together these used 70 vCPU-minutes."]}}